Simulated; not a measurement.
{"title": "The residual resistivity of IrAl (CsCl type) with N between the sites (begun at the place that a DFT search chose), 6.1 for each 100 of all its sites", "composition, at.%": {"Ir": 47.1, "Al": 47.1, "N": 5.8}, "the perfect crystal": "IrAl (CsCl type), Pm-3m (221)", "series": ["The residual resistivity of IrAl (CsCl type) with N between the sites (begun at the place that a DFT search chose)", "The residual resistivity of IrAl (CsCl type) with defects, about 6 for each 100 of all the crystal's sites", "The residual resistivity of conductors with N between the sites, about 6 for each 100 of all the crystal's sites"], "method": "The Kubo–Greenwood formula, summed by our own script on the levels and velocities of plane-wave PAW DFT in VASP 6.6.1, in r²SCAN, PBEsol and LDA, all on structures that PBEsol relaxed at 520 eV on 2×2×2 k-points. Each method has one self-consistent run on each cell, on 8 other inequivalent k-points, at 400 eV, with a Gaussian smearing of 0.1 eV and the PBE PAW datasets N, Al and Ir. The runs have no spin, and no moments were tried. A periodic cell conducts perfectly by itself, so each one's conductivity, as a mean over directions, was summed with an added scattering rate η of 0.1 to 0.5 eV (a Lorentzian's half width), and fitted to 1/(ρ + aη) + cη. The result is the cells' mean ρ, and the extrapolation is our own. The atoms are at rest, so it leaves out phonons, as well as grain boundaries, surfaces, spin–orbit coupling and localisation beyond the cell.", "structures found by": "Three supercells of different shapes each had 106 Ir and 106 Al sites. In each, 13 N atoms were put at random, but at least 2.45 Å apart, on images of one place. That place is the lowest that our other runs' first search by DFT found for a lone one, as the learned potential PET-MAD then relaxed it. The potential's own search chose another. Each cell was shaken and relaxed on PET-MAD, and PBEsol then relaxed its atoms and its cell. The disorder is frozen in, and wasn't annealed. We didn't calculate whether the crystal would hold so much, or would hold it in this form, so a real film may instead have other defects, clusters or a second phase.", "our tests": "We compared about 680 of our results with about 3 defects for each 100 sites, in PBEsol, with the dilute limit by another method and program, which they needn't match exactly. In hosts with ample carriers, about 530 defects with no spin gave a median of 0.99 times that limit, with four fifths between 0.78 and 1.22 times, and all between 0.3 and 2.5. Another 70 weak scatterers, whose limit is under 5 µΩ·cm, gave 0.8 to 2.3 times, and 34 that were run with spin 0.2 to 1.9. In semimetals and other hosts with few carriers, 46 gave 0.1 to 3.3 times. That leaves out the cases that we call unresolved and ten whose guests lay in another place, and no larger amount was compared. The functionals share these errors, so their spread is no bound on them.", "lab check": "This method narrowly passed its lab check on crystals. r²SCAN (or PBEsol, for three with moments) was off by a factor of 1.32 on average, where our limit for passing is 1.35, against the measured residual resistivities of 21 crystals with 2 to 26% of vacancies or solutes. It gave 0.6 to 1.3 times the measured value, but 3.5 times for one nitride whose perfect crystal is unstable. It put in the right order all ten pairs that differ only in amount, and whose measured values differ by over 20%. None had interstitials or exchanged atoms, and none was of NiAl, TiN, Ru, Mo, Rh or Ir.", "doubts": ["Spin–orbit coupling, which these values lack, raised the resistivity of a lone defect of their sort by 18% in our other runs.", "Some of these results are doubtful; see the notes after them."], "results": {"r²SCAN": {"the residual resistivity, in µΩ·cm": 104, "the same from each cell alone, µΩ·cm": [76.5, 121, 113], "the same from η of 0.2 to 0.6 eV, µΩ·cm": 116, "the same for the perfect crystal, which should give zero, µΩ·cm": 1.2, "states at the Fermi level, per eV and atom": 0.19, "the perfect crystal's states there": 0.18}, "PBEsol": {"the residual resistivity, in µΩ·cm": 102, "the same from each cell alone, µΩ·cm": [76.5, 117, 113], "the same from η of 0.2 to 0.6 eV, µΩ·cm": 113, "the same for the perfect crystal, which should give zero, µΩ·cm": 1.9, "states at the Fermi level, per eV and atom": 0.22, "the perfect crystal's states there": 0.19}, "LDA": {"the residual resistivity, in µΩ·cm": 101, "the same from each cell alone, µΩ·cm": [76.1, 114, 112], "the same from η of 0.2 to 0.6 eV, µΩ·cm": 111, "the same for the perfect crystal, which should give zero, µΩ·cm": 2.2, "states at the Fermi level, per eV and atom": 0.22, "the perfect crystal's states there": 0.19}}, "the methods' range, as % of their mean": 3, "the resistivity over the number of defects for each 100 of all the sites, µΩ·cm": {"r²SCAN": 17, "PBEsol": 17, "LDA": 16}, "cells with as many guests that began elsewhere (each has its own random arrangements)": {"begun at the place that a learned potential chose": {"r²SCAN": {"their mean energy over these cells', eV for each guest": 0.09, "the residual resistivity, in µΩ·cm": 118}, "PBEsol": {"their mean energy over these cells', eV for each guest": 0.08, "the residual resistivity, in µΩ·cm": 118}, "LDA": {"their mean energy over these cells', eV for each guest": 0.09, "the residual resistivity, in µΩ·cm": 117}}}, "the relaxed cells, in PBEsol": {"density, g/cm³": 13.1, "the perfect crystal's density, g/cm³": 13.6, "swelling over the perfect crystal with as many sites, % by volume (unsure by 0.5 points or more)": 4.5, "a guest's mean number of host atoms within 1.25 times its distance from the second nearest": {"Al": 2.8, "Ir": 2.2}, "the largest principal strain of any cell against the perfect crystal, at equal volumes, % (unsure by up to 2 points)": 3.7, "rms move of the atoms from their sites, Å": 0.19, "shortest and typical distance from an atom of the first element to the nearest of the second, Å": {"N–N": [2.51, 3.1], "N–Al": [1.79, 1.86], "N–Ir": [1.95, 2.01], "Al–Al": [2.76, 2.91], "Al–Ir": [2.36, 2.5], "Ir–Ir": [2.71, 2.91]}}, "the first cell": {"vectors, Å": [[-0.01, -12.575, 5.941], [2.949, -6.317, -11.945], [14.9, 3.178, 3.015]], "atoms, Å": [["N", 5.88, -7.97, -5.65], ["N", 3.2, -7.86, 3.21], ["N", 2.55, -4.68, -0.21], ["N", 5.84, -4.61, -2.08], ["N", 2.88, -11.02, -3.45], ["N", 11.71, -14.15, -3.33], ["N", 13.3, -8.85, 2.95], ["N", 8.9, -11.0, 0.04], ["N", 3.13, -8.8, -4.61], ["N", 14.49, -1.56, -3.08], ["N", 4.52, -9.49, 1.49], ["N", 15.26, -7.9, -6.18], ["N", 5.75, -10.33, -4.36], ["Al", 4.24, -11.16, -7.71], ["Al", 4.41, -17.32, -4.5], ["Al", 4.49, -14.27, -4.56], ["Al", 4.48, -14.27, -1.52], ["Al", 4.22, -11.24, -4.72], ["Al", 4.48, -11.09, -1.49], ["Al", 4.49, -11.35, 1.42], ["Al", 4.49, -11.07, 4.51], ["Al", 4.41, -7.85, -7.45], ["Al", 4.49, -7.64, -4.44], ["Al", 4.52, -7.84, -1.32], ["Al", 4.45, -7.64, 1.71], ["Al", 4.54, -7.86, 4.54], ["Al", 4.4, -4.64, -7.47], ["Al", 4.38, -4.64, -4.4], ["Al", 4.14, -4.66, -1.35], ["Al", 4.49, -4.5, 1.48], ["Al", 7.48, -11.0, -7.53], ["Al", 4.44, -14.16, 1.43], ["Al", 4.46, -1.43, -1.49], ["Al", 4.46, -1.45, 1.56], ["Al", 7.41, -17.33, -4.49], ["Al", 7.4, -14.17, -4.51], ["Al", 7.43, -14.28, -1.59], ["Al", 7.47, -11.04, -4.46], ["Al", 7.5, -11.05, -1.39], ["Al", 7.51, -11.09, 1.45], ["Al", 7.46, -11.04, 4.46], ["Al", 7.29, -7.87, -7.36], ["Al", 7.36, -7.89, -4.43], ["Al", 7.43, -7.73, -1.41], ["Al", 7.4, -7.71, 1.6], ["Al", 7.42, -7.82, 4.49], ["Al", 10.3, -14.15, -4.57], ["Al", 7.44, -4.7, -7.46], ["Al", 7.41, -4.67, -4.41], ["Al", 7.55, -4.64, -1.39], ["Al", 7.41, -4.58, 1.51], ["Al", 10.39, -10.92, -7.43], ["Al", 7.44, -14.22, 1.46], ["Al", 7.48, -1.53, -1.45], ["Al", 7.46, -1.55, 1.55], ["Al", 10.4, -7.86, -7.39], ["Al", 7.44, 1.48, 1.51], ["Al", 10.48, -14.26, -1.66], ["Al", 10.34, -10.89, -4.47], ["Al", 10.3, -10.88, -1.41], ["Al", 10.29, -11.1, 1.41], ["Al", 10.29, -11.08, 4.46], ["Al", 10.37, -7.85, -4.48], ["Al", 10.41, -7.74, -1.51], ["Al", 10.38, -7.73, 1.57], ["Al", 10.29, -7.85, 4.48], ["Al", 13.25, -14.17, -4.48], ["Al", 10.38, -4.85, -7.4], ["Al", 10.4, -4.76, -4.46], ["Al", 10.42, -4.7, -1.48], ["Al", 10.42, -4.62, 1.52], ["Al", 10.36, -4.72, 4.45], ["Al", 10.48, -1.68, -4.44], ["Al", 10.46, -1.59, -1.5], ["Al", 10.48, -1.56, 1.54], ["Al", 13.52, -7.87, -7.38], ["Al", 10.43, 1.5, 1.49], ["Al", 13.35, -14.15, -1.51], ["Al", 13.32, -11.02, -4.46], ["Al", 13.34, -10.9, -1.43], ["Al", 13.27, -10.92, 1.45], ["Al", 13.28, -10.87, 4.43], ["Al", 13.39, -7.87, -4.45], ["Al", 13.41, -7.86, -1.48], ["Al", 13.37, -7.79, 1.41], ["Al", 13.31, -7.83, 4.5], ["Al", 13.3, -7.88, 7.46], ["Al", 13.38, -4.75, -7.43], ["Al", 13.34, -4.73, -4.46], ["Al", 13.4, -4.81, -1.46], ["Al", 13.39, -4.72, 1.51], ["Al", 13.41, -4.84, 4.42], ["Al", 16.33, -11.19, -4.52], ["Al", 13.3, -1.56, -4.52], ["Al", 13.4, -1.55, -1.52], ["Al", 13.41, -1.53, 1.51], ["Al", 13.53, -1.5, 4.36], ["Al", 13.34, 1.64, 1.47], ["Al", 16.34, -4.6, -7.48], ["Al", 16.28, -14.13, -1.5], ["Al", 16.31, -11.09, -1.54], ["Al", 16.39, -11.05, 1.45], ["Al", 1.5, -14.11, 1.47], ["Al", 16.32, -8.04, -4.6], ["Al", 16.29, -7.92, -1.61], ["Al", 1.59, -11.06, -1.64], ["Al", 1.46, -11.13, 1.44], ["Al", 1.41, -11.1, 4.49], ["Al", 16.46, -4.67, -4.46], ["Al", 16.4, -4.73, -1.45], ["Al", 1.36, -7.86, -1.45], ["Al", 1.43, -8.02, 1.5], ["Al", 4.52, -14.28, -7.56], ["Al", 16.21, -1.51, -4.38], ["Al", 1.48, -4.7, -4.44], ["Al", 1.32, -4.66, -1.6], ["Al", 1.43, -4.59, 1.36], ["Al", 1.41, -1.5, -1.54], ["Al", 4.39, -7.74, -10.42], ["Ir", 14.89, -3.34, 5.9], ["Ir", 17.78, -15.66, -2.99], ["Ir", 2.92, -15.84, -6.03], ["Ir", 2.92, -15.83, -3.04], ["Ir", 2.92, -12.87, -6.11], ["Ir", 2.98, -13.0, -3.04], ["Ir", 3.07, -12.65, -0.1], ["Ir", 2.95, -12.64, 2.96], ["Ir", 2.92, -9.32, -9.12], ["Ir", 2.88, -9.71, -6.38], ["Ir", 2.98, -9.19, -2.64], ["Ir", 2.92, -9.55, 0.09], ["Ir", 2.87, -9.84, 2.99], ["Ir", 2.92, -6.22, -8.96], ["Ir", 2.94, -6.1, -6.04], ["Ir", 2.96, -6.27, -2.89], ["Ir", 2.91, -6.64, 0.09], ["Ir", 2.94, -5.89, 2.85], ["Ir", 2.91, -3.1, -5.96], ["Ir", 2.97, -3.03, -2.98], ["Ir", 2.99, -2.7, -0.01], ["Ir", 2.97, 0.1, 0.03], ["Ir", 5.92, -15.84, -6.0], ["Ir", 5.93, -15.8, -3.04], ["Ir", 5.9, -12.7, -6.08], ["Ir", 5.93, -12.71, -2.92], ["Ir", 6.03, -12.69, -0.03], ["Ir", 5.99, -12.54, 2.97], ["Ir", 5.9, -9.31, -9.06], ["Ir", 5.8, -9.84, -6.34], ["Ir", 5.99, -9.41, -2.6], ["Ir", 6.1, -9.39, 0.14], ["Ir", 5.97, -9.51, 3.06], ["Ir", 5.96, -9.46, 5.97], ["Ir", 5.91, -6.25, -8.9], ["Ir", 5.9, -5.93, -5.96], ["Ir", 5.93, -6.45, -2.89], ["Ir", 5.88, -6.26, 0.14], ["Ir", 5.97, -6.12, 3.03], ["Ir", 5.94, -3.12, -5.96], ["Ir", 5.92, -2.82, -2.95], ["Ir", 5.94, -2.94, 0.06], ["Ir", 5.97, -3.02, 3.04], ["Ir", 5.98, 0.03, 0.03], ["Ir", 8.92, -15.84, -3.02], ["Ir", 8.89, -12.54, -5.97], ["Ir", 8.9, -12.56, -2.98], ["Ir", 8.97, -13.05, -0.08], ["Ir", 8.92, -12.7, 2.94], ["Ir", 8.85, -9.41, -5.97], ["Ir", 8.89, -9.34, -2.95], ["Ir", 8.93, -8.95, 0.03], ["Ir", 8.77, -9.38, 2.98], ["Ir", 8.89, -9.54, 5.99], ["Ir", 8.89, -6.33, -8.91], ["Ir", 8.85, -6.31, -5.94], ["Ir", 8.88, -6.25, -2.97], ["Ir", 8.91, -6.11, 0.06], ["Ir", 8.89, -6.17, 3.01], ["Ir", 8.94, -3.29, -5.97], ["Ir", 8.91, -3.15, -2.96], ["Ir", 8.95, -3.08, 0.03], ["Ir", 8.95, -3.08, 3.02], ["Ir", 8.94, -0.07, 0.03], ["Ir", 11.86, -16.14, -2.96], ["Ir", 11.81, -12.48, -5.96], ["Ir", 11.81, -12.17, -2.9], ["Ir", 11.85, -12.62, -0.03], ["Ir", 11.85, -12.54, 2.96], ["Ir", 11.92, -9.38, -5.96], ["Ir", 11.87, -9.31, -2.96], ["Ir", 11.81, -9.33, 0.02], ["Ir", 11.47, -9.59, 2.94], ["Ir", 11.79, -9.45, 5.94], ["Ir", 11.91, -6.42, -8.91], ["Ir", 11.92, -6.33, -5.93], ["Ir", 11.88, -6.29, -2.97], ["Ir", 11.88, -6.23, 0.02], ["Ir", 11.82, -6.19, 2.98], ["Ir", 11.82, -6.4, 5.96], ["Ir", 11.89, -3.2, -5.97], ["Ir", 11.9, -3.26, -2.96], ["Ir", 11.94, -3.11, -0.01], ["Ir", 11.92, -3.11, 2.99], ["Ir", 11.91, 0.0, -0.02], ["Ir", 11.91, 0.08, 2.99], ["Ir", 14.78, -15.71, -3.01], ["Ir", 14.77, -12.59, -2.99], ["Ir", 14.83, -12.53, 0.0], ["Ir", 14.85, -12.16, 3.0], ["Ir", 14.84, -9.87, -6.0], ["Ir", 14.86, -9.51, -3.03], ["Ir", 14.9, -9.48, 0.0], ["Ir", 15.19, -9.4, 2.91], ["Ir", 14.82, -9.42, 5.94], ["Ir", 14.87, -5.94, -5.95], ["Ir", 14.88, -6.38, -3.03], ["Ir", 14.9, -6.29, 0.03], ["Ir", 14.91, -6.35, 2.96], ["Ir", 14.87, -6.42, 5.96], ["Ir", 14.86, -3.08, -5.93], ["Ir", 14.93, -3.51, -2.94], ["Ir", 14.87, -3.15, 0.0], ["Ir", 14.85, -3.19, 3.01], ["Ir", 14.85, 0.09, -0.03], ["Ir", 14.86, 0.22, 2.95]]}, "notes_on_the_results": {"doubts": ["A cell changed its shape by 4%, which a film's surroundings might not allow.", "A relaxation stopped early, with forces of up to 0.23 eV/Å and pressures of up to 0.0 GPa."]}, "run_times": ["relaxations with the learned potential PET-MAD, and not DFT, 5 runs (55 to 225 atoms): 25 to 1,816 s each on 4 vCPUs (AMD EPYC).", "PBEsol relaxation, in VASP, 8 runs (212 to 225 atoms): 1,059 to 9,565 s each on 32 vCPUs (AMD EPYC, Intel Xeon).", "r²SCAN single point with optical matrix elements, in VASP, 6 runs (212 to 225 atoms): 1,613 to 4,197 s each on 32 vCPUs (AMD EPYC, Intel Xeon).", "PBEsol single point with optical matrix elements, in VASP, 6 runs (212 to 225 atoms): 1,468 to 2,413 s each on 32 vCPUs (AMD EPYC, Intel Xeon).", "LDA single point with optical matrix elements, in VASP, 6 runs (212 to 225 atoms): 1,101 to 2,621 s each on 32 vCPUs (AMD EPYC, Intel Xeon)."]}